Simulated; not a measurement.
{"formula": "Sc4SeS5", "space_group": "C2/m", "property": "point defect", "of": {"defect": "S vacancy", "site": ["S", "4i", 0.3379, 0, 0.674]}, "method": {"name": "DD-RSH-CAM supercell at one k-point, with the atoms held where r²SCAN left them after a search in PBEsol, and corrected for its size", "program": "VASP 6.6.1, with our DFT code for the band gap and the permittivities, and pydefect 0.10.1 for the correction", "known_error": "Seven anion vacancies' levels were 0.2 eV from measured ones on average."}, "notes": ["Those differ slightly, which adds to the error of any difference between the runs, and can by itself fail a check.", "A shallow level's depth isn't the hybrid's own, since the model takes its mass and permittivity from the study in r²SCAN."], "caution": "Some of these results are doubtful; see the notes after them.", "values": {"host_band_gap_eV": 1.28, "stable_charges": [2, 1, 0], "further_charges_may_be_stable": true, "transition_levels": [{"charges": "+2/+1", "above_valence_band_eV": 1.21, "below_conduction_band_eV": 0.07, "kind": "shallow donor"}, {"charges": "+1/0", "above_valence_band_eV": 1.26, "below_conduction_band_eV": 0.02, "kind": "shallow donor"}]}, "structure": {"cell": {"a": 16.132, "b": 3.732, "c": 7.65, "beta": 105.49}, "sites": [["Sc", "4i", 0.1809, 0, 0.1175], ["Sc", "4i", 0.495, 0, 0.7297], ["Se", "2a", 0, 0, 0], ["S", "2c", 0, 0, 0.5], ["S", "4i", 0.3386, 0, 0.1343], ["S", "4i", 0.3379, 0, 0.674]], "relaxed_in": "r²SCAN", "starting_structure": "a calculated one from the Alexandria database"}, "ground_state": {"method": "r²SCAN", "program": "our DFT code", "energy_above_hull_meV_per_atom": 95, "magnetic_order": "none"}, "notes_on_the_results": {"notes": ["Charges from +2 to 0 were calculated, in a supercell of 50 atoms whose images lie 9.8 Å apart. There, at one mean-value k-point, away from Γ, VASP relaxed seven defect structures with PBEsol, and then, with r²SCAN, the best at each charge that the defect held. A relaxation stops, often at its first step in the second functional, once it is predicted to gain under 4 meV more in the first or 8 meV in the second, and that gain is counted. One that runs out of steps may have up to 50 meV left. The size correction (after Kumagai and Oba) uses a static permittivity of 14 to 21 by axis, from our DFT code's perturbation theory with r²SCAN. That functional gives this crystal a direct gap of only 0.44 eV, so the permittivity is a rough one, from a coarse k-mesh that avoids the points of high symmetry. Of three sites it is on the one that is lowest at a charge of +2, by 0.49 and 2.21 eV in PBEsol. Its other charges were started only there, and on another site its levels may differ.", "VASP then ran DD-RSH-CAM on two of the defect's structures and on the perfect cell, with the atoms held. Those are the states that were stable in r²SCAN or might become so, and the hybrid hasn't tested any other charge. The valence-band top is the perfect cell's highest level, moved by r²SCAN's step from its k-point to the true top, and the gap of 1.3 eV is DD-RSH-CAM's by our DFT code. DD-RSH-CAM's share of exact exchange falls from 100% at short range to 14% at long range, which is the inverse of the crystal's electronic permittivity, and is half way between at 0.4 Å.", "As the Fermi level rises through the gap, the defect's charge goes from +2 to +1, then 0. (+2/+1) is shallow: no deeper state of its electron was found, and a hydrogen-like model with a calculated band mass of 0.44 free-electron masses binds it by roughly 0.071 eV. (+1/0) is shallow: no deeper state of its electron was found, and a hydrogen-like model with a calculated band mass of 0.44 free-electron masses binds it by roughly 0.018 eV. No negative state was found to be stable in the gap.", "Counting from the valence-band top, the study from r²SCAN's energies, in HSE06's gap of 1.0 eV, has (+2/+1) shallow, about 0.071 eV from the conduction-band bottom by a hydrogen-like model; (+1/0) shallow, about 0.018 eV from the conduction-band bottom by a hydrogen-like model.", "At a charge of +2, its 3 nearest Sc (at first 2.46 to 2.53 Å away) move about 0.35 Å outwards.", "In DD-RSH-CAM some of the charge is in a band at a charge of +1, so that state is left out.", "No run was made at a negative charge, since the search stops where PBEsol shows no level of the defect's own for more electrons, so such a state isn't ruled out.", "These further numbers aren't settled. A state at a charge of +1 isn't counted, since some of the charge is in a band. If it is counted, then by DD-RSH-CAM's own states, at +2 and +1, (+2/+1) lies 0.34 eV inside the conduction band. The energy of so spread an electron depends on the cell. At its one k-point, the perfect crystal's lowest empty level lies 0.76 eV above the conduction-band bottom, and the electron gains up to 0.24 eV by exchange with itself.", "The remaining notes are on the crystal's structure and ground state.", "In r²SCAN, a gap as narrow as this crystal's is often half the real one, or less."]}, "run_times": {"this_property": ["Our DFT code, r²SCAN DFPT permittivity and Born charges with their ground state (10 atoms, 200 k-points, further k-points of its own for the field's response): 59 s on 16 vCPUs (AMD EPYC).", "Our DFT code, RPA@r²SCAN dielectric matrix at one q-point with its ground state (10 atoms, 3 k-points, 926 empty bands, 150 eV screening cutoff): 13 s on 16 vCPUs (AMD EPYC).", "Our DFT code, DD-RSH-CAM single point (10 atoms, 80 k-points): 1.8 min on 16 vCPUs (AMD EPYC).", "Our DFT code, DD-RSH-CAM's screened stand-in single point with band energies (10 atoms, 80 k-points, bands at 2 k-points): 2.9 min on 16 vCPUs (AMD EPYC).", "Our DFT code, r²SCAN single point (10 atoms, 36 k-points): 7 s on 4 vCPUs (AMD EPYC).", "Our DFT code, HSE06 single point with band energies (10 atoms, 80 k-points, bands at 2 k-points): 2.3 min on 16 vCPUs (AMD EPYC).", "Our DFT code, r²SCAN single point with band energies (10 atoms, 96 k-points, bands at 4 k-points): 12 s on 4 vCPUs (AMD EPYC).", "Our DFT code, r²SCAN DFPT permittivity and Born charges with their ground state (10 atoms, 36 k-points): 82 s on 16 vCPUs (AMD EPYC).", "Our DFT code, r²SCAN DFPT Γ-point phonons with their ground state (10 atoms, 36 k-points): 5.0 min on 16 vCPUs (AMD EPYC).", "pydefect, finite-size charge corrections, 9 runs: 2 to 3 s each on 4 vCPUs, summing to 20 s.", "Its runs, timed or not, include those on the perfect crystal, and the semilocal search for the defect's structures."]}}